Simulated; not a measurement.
{"material": "amorphous As₅Se₆₈Te₂₇", "nominal_atomic_percent": {"As": 5.0, "Se": 68.0, "Te": 27.0}, "how_its_cells_were_made": "A learned potential (a NEP) cooled 6 melts of about 100 atoms (starting temperature 1200 K) at 0.7 K/ps, under 0.3 GPa, and another, PET-MAD, annealed them. VASP, in r²SCAN+rVV10 without spin, then relaxed each glass's atoms and volume at 0 K. The melts were cooled under a load, which was chosen to bring six trial glasses near their measured densities. So fast a quench leaves more disorder than a real glass has, and the composition may really crystallise or unmix.", "cells": 6, "density": {"method": "The volume that VASP's r²SCAN+rVV10 gave after the learned potential's quench.", "known_error": "It was about 4% under the measured density in 32 chalcogenide glasses and films.", "g_per_cm3": 4.75}, "thermal_conductivity": {"method": "Calculated by the harmonic theory of Allen and Feldman, in r²SCAN+rVV10 without spin, by our plane-wave PAW DFT code. That relaxed each cell's atoms again at its volume, to 0.003 eV/Å, and found its force constants by perturbation theory, at 300 eV and Γ. They were interpolated to 4×4×4 wavevectors, with the long-ranged forces of the Born charges. Those forces are left out in cells 1, 3 and 6, where the filled and empty levels at that k-point, which may be a defect's, lie within 0.5 eV, and the levels there are smeared by 0.05 eV. A mode's diffusivity sums its couplings to the others by the heat flux, and we gave that sum's delta function a Gaussian's standard deviation of 0.3 to 0.32 meV, which is four spacings of the lower half of the modes. The modes have Bose–Einstein statistics, and the structure is frozen at every temperature. Anharmonicity, the long free paths of sound waves, any electrons' heat and a film's interfaces are left out.", "known_error": "It usually reads low, and it failed its check on changes. For about 35 chalcogenide glasses and films at room temperature, it gave a median of about 0.75 of the measured value, and 0.6 to 1.15 for eight in ten. Most bulk selenides read about 0.7, as did Ge₂Sb₂Te₅, the best-measured film, while one laboratory's films and two Te-rich glasses mostly read high. It followed the changes among bulk Ge–Ga–Se glasses, but among like tellurides it did worse than assuming none. Other temperatures are unchecked, and many such glasses soften or crystallise below 600 K.", "numerical_tests": "In tests on about ten chalcogenide cells, another k-point moved the value at 300 K by up to 4%, and the recommended 500 eV by about 1% at most. Leaving out the Born charges' forces lowered it by 2 to 6%. VASP's force constants, with our own sum, gave 7% more in one cell. Twice the atoms moved GeSe₂'s by −1 ± 3%.", "cautions": ["Some of these results are doubtful; see the notes after them."], "at_300_k_w_per_m_k": 0.135, "its_standard_error_over_the_cells": 0.003, "by_cell_at_300_k_w_per_m_k": {"1": 0.135, "2": 0.14, "3": 0.148, "4": 0.131, "5": 0.127, "6": 0.131}, "thermal_diffusivity_at_300_k_mm2_per_s": 0.109, "by_temperature_w_per_m_k": {"100 K": 0.127, "150 K": 0.132, "200 K": 0.134, "250 K": 0.135, "300 K": 0.135, "400 K": 0.136, "500 K": 0.136, "600 K": 0.136}, "notes_on_the_results": {"cautions": ["In cells 3, 4 and 5, some interpolated modes away from Γ are imaginary, and are left out."]}}, "minimum_thermal_conductivity": {"method": "Cahill and Pohl's formula, for comparison, with the speeds of sound from Voigt's averages of VASP's r²SCAN+rVV10 elastic constants. For those a learned potential proposed how the ions follow a strain.", "known_error": "It reads high. For about 35 chalcogenides, the value at 300 K was a median 1.3 times the measured one, and 1.1 to 2.1 for eight in ten. Such cells' Young's moduli average about 14% under the measured ones, so the speeds are probably a little low.", "longitudinal_and_transverse_speeds_km_per_s": [2.06, 1.08], "at_300_k_w_per_m_k": 0.23, "at_high_temperature_w_per_m_k": 0.23}, "thermodynamics": {"method": "Our harmonic sums over the same r²SCAN+rVV10 modes of our DFT code, at constant volume.", "known_error": "They weren't checked against measurements. They leave out anharmonicity, expansion, the glass transition and the configurational entropy.", "heat_capacity_j_per_g_k": {"100 K": 0.208, "150 K": 0.237, "200 K": 0.251, "250 K": 0.257, "300 K": 0.261, "400 K": 0.266, "500 K": 0.268, "600 K": 0.269}, "vibrational_entropy_at_300_k_j_per_k_and_mole_of_atoms": 46.5, "zero_point_energy_mev_per_atom": 21.7}, "vibrations": {"method": "Our sums over the same harmonic r²SCAN+rVV10 modes and Allen–Feldman diffusivities of our DFT code, with the cells pooled. A participation ratio is 1 where all atoms share a mode's energy equally.", "known_error": "They weren't checked against measurements. In four cells of various glasses, VASP's wavenumbers agreed within about 5 cm⁻¹ (root mean square). So small a cell describes the lowest band poorly, and overstates a localised mode's participation ratio.", "columns": ["per cent of the modes", "their mean diffusivity in mm²/s", "per cent of the conductivity at 300 K", "their mean participation ratio at Γ", "per cent of the infrared intensity at Γ, by the Born charges of cells 2, 4 and 5"], "by_wavenumber_per_cm": {"0 to 20": [4.2, 0.381, 15.3, 0.43, 0.9], "20 to 40": [12.3, 0.242, 28.2, 0.49, 4.4], "40 to 60": [13.6, 0.175, 22.5, 0.48, 6.6], "60 to 80": [12.2, 0.128, 14.7, 0.45, 7.9], "80 to 100": [11.0, 0.092, 9.5, 0.38, 9.5], "100 to 120": [9.0, 0.058, 4.8, 0.28, 8.8], "120 to 140": [4.3, 0.028, 1.1, 0.12, 10.7], "140 to 160": [2.4, 0.018, 0.4, 0.07, 8.1], "160 to 180": [3.6, 0.016, 0.5, 0.07, 9.7], "180 to 200": [5.7, 0.019, 0.9, 0.09, 11.5], "200 to 220": [6.5, 0.016, 0.9, 0.1, 7.5], "220 to 240": [6.3, 0.011, 0.6, 0.08, 6.3], "240 to 260": [5.1, 0.007, 0.3, 0.06, 4.4], "260 to 280": [3.7, 0.005, 0.2, 0.06, 3.5], "280 to 300": [0.2, 0.0, 0.0, 0.03, 0.2]}}, "dielectric_response": {"method": "Perturbation theory in r²SCAN+rVV10 by our DFT code, on one shifted k-point, with the ions' part from the harmonic modes at Γ. One soft mode can dominate that part in a cell, so these are medians over cells 2, 4 and 5.", "known_error": "These weren't checked against measurements, and defect levels in a quenched cell's gap can inflate them. In 99 chalcogenide cells the electronic constant was a median 6% above that of a method in VASP, and the static one 9%. In cells 2, 4 and 5, the program warned that the k-points may be too few for this response.", "electronic_dielectric_constant": 11.9, "static_dielectric_constant": 23.2, "mean_born_charges_e": {"As": 1.77, "Se": -0.52, "Te": 0.91}}, "run_times": ["r²SCAN+rVV10 relaxation, perturbation theory and Allen–Feldman sums in our DFT code, 3 runs (98 to 102 atoms): 1,253 to 3,097 s each on 16 vCPUs (AMD EPYC).", "r²SCAN+rVV10 relaxation, perturbation theory with a field and Allen–Feldman sums in our DFT code, 3 runs (98 to 102 atoms): 927 to 4,056 s each on 16 vCPUs (AMD EPYC)."]}